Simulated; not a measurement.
{"step": "AlF2* → AlF* + F*", "face": "Mo(111)", "about": "Part of a network of reactions for the thermal atomic layer deposition of Mo on itself. The slab was cut from the crystal at rev-vdW-DF2's lattice (a = 3.149 Å), and is 9.7 Å thick, with its lowest 50% of atoms held. In rev-vdW-DF2 its surface energy is 8% above that of the lowest face that was tried, (110). In rev-vdW-DF2's tests of this slab with Cl, CO and an adatom, a finer k-mesh than the energies' moved an energy of adsorption by up to 0.03 eV (1.5%), a wider cell (where the site was the same) by 0.010 eV (0.6%), and more held layers by 0.06 eV (3.7%), where the percentages are of those energies' mean size.", "method": "Plane-wave PAW DFT in our DFT code. rev-vdW-DF2 made the structures and vibrations, from starts that learned potentials proposed, and r²SCAN+rVV10, optB88-vdW and RPBE are single points on those structures. optB88-vdW is close kin to rev-vdW-DF2, so their agreement shows little, and RPBE has no dispersion, so it binds large fragments too weakly. A star marks what is adsorbed. Each fragment is alone in its cell on a clean face, where a film that grows is crowded and rough. Energies are electronic, with no zero-point energy unless they say so. The slab is Mo84, with its lowest 42 atoms held, in a cell of 1.20 nm² by 25 Å, with a dipole correction. Its k-mesh is 2×2 shifted for structures and 3×3 shifted for energies, which are extrapolated from a Gaussian smearing of 0.2 eV. Each energy had a search for lower electronic states. rev-vdW-DF2's also tested for a magnet, and the other methods have spin only where it found one. Wavenumbers are with the slab held still, so by the reduced mass the stretch of a bond to one of its atoms is too low, by up to about half where that atom is much the lighter. Reactants and products are each at their lowest found, and apart, from runs that aren't among those timed here. Atoms count as bonded within 1.22 times the sum of their covalent radii plus 0.1 Å, and hollows of different stacking aren't told apart.", "search": "The learned potential PET-MAD began 18 scans and 40 guesses with the bonds half made, and refined the lowest, which it also tried at 24 other places. Another learned potential climbed from 32 copies of the lowest tops. DFT tried 3 of the lowest paths, and a lower one may exist. Moves between sites and conformers are taken to be faster than the step. One calculator jumped between all these structures, which is the likely cause of any warning on its trajectory's energy.", "known_errors": ["Against 15 barriers of small molecules on Ru, Rh, Ir and NiAl, derived from measurements (three are those of functionals that match molecular beams, one of them RPBE), the mean absolute error was 0.41 eV (46% of the mean size) in rev-vdW-DF2, 0.50 (55%) in r²SCAN+rVV10, 0.35 (39%) in optB88-vdW and 0.16 (18%) in RPBE. On average rev-vdW-DF2 put the 7 from the gas 0.56 eV (77%) too low, the 5 splittings on the surface 0.29 eV (31%) too low and the 3 recombinations 0.28 eV (22%) too high. In rev-vdW-DF2, 29 differences between them of over 0.2 eV (0.87 on average) were 58% off, and 86% had the right sign. So rev-vdW-DF2 missed our pass mark (0.2 eV and 25%, with differences under 50% off and 85% right in sign). RPBE met it. Trends between faces are barely tested. No measured case had a halogen, a precursor or a large ligand, or was on Mo or a silicide.", "In all 26 whole reactions that were checked against tabulated enthalpies (of metal halides, carbonyls and RuO₄), all four methods put the way from the gaseous precursor to the film too far uphill, by a mean 1.6 to 1.9 eV a molecule (47% to 57% of the mean size). Their spread doesn't show this error, and how it's shared among the steps is unknown.", "A random 162 steps were searched again on PET-MAD alone, about three times as hard and from another seed. In rev-vdW-DF2 its top was over 0.1 eV lower (about 14% of a typical barrier) in 24, and that much higher in 11. Only 10 of the lower ones were converged saddles that lead to the products, and those were at most 0.5 eV lower.", "As a test of the program alone, VASP made r²SCAN+rVV10 single points on the same structures for 1099 steps of smaller fragments without spin. Its barriers differed from our DFT code's by a mean 0.004 eV (0.6% of their mean size), and by at most 0.03."], "outcome": "The top is a saddle that was converged on DFT's forces, with a negative curvature along its mode. DFT relaxations from its two sides gave the structures before and after it. Those could stop at 0.05 eV/Å, so either may be a shelf and no true minimum.", "top_above_the_reactants_eV": {"rev-vdW-DF2": 0.7, "r²SCAN+rVV10": 0.84, "optB88-vdW": 0.71, "RPBE": 0.5, "range": "0.34 eV, 49% of their mean size (0.14 eV without RPBE)"}, "reaction_energy_eV": {"rev-vdW-DF2": 0.4, "r²SCAN+rVV10": 0.5, "optB88-vdW": 0.41, "RPBE": 0.25, "range": "0.25 eV, 64% of their mean size (0.10 eV without RPBE)", "signs": "agree"}, "rates": {"about": "By transition-state theory, at kT/h over the highest in free energy of the top and the two sides, with no tunnelling, diffusion or count of equivalent paths. Where two fragments meet, a constant is per site, and is to be multiplied by both coverages. The adsorbate's atoms vibrate harmonically on a rigid slab, with imaginary modes and those under 50 cm⁻¹ raised to that, which understates the entropy of what is loosely bound.", "°C": [200, 300, 400], "forward": {"rev-vdW-DF2_zero_point_change_to_the_top_eV": -0.02, "rev-vdW-DF2_prefactor_over_the_top_at_300_°C_per_s": "3.6e+13", "log10_rate_constant_per_s": {"rev-vdW-DF2": [6.3, 7.6, 8.5], "r²SCAN+rVV10": [4.8, 6.4, 7.5], "optB88-vdW": [6.2, 7.5, 8.4], "RPBE": [8.5, 9.4, 10.0], "range": [3.7, 3.0, 2.5], "range_without_RPBE": [1.5, 1.2, 1.0]}}, "backward": {"rev-vdW-DF2_zero_point_change_to_the_top_eV": -0.01, "rev-vdW-DF2_prefactor_over_the_top_at_300_°C_per_s": "9.5e+12", "log10_rate_constant_per_s": {"rev-vdW-DF2": [9.8, 10.4, 10.8], "r²SCAN+rVV10": [9.4, 10.1, 10.5], "optB88-vdW": [9.8, 10.4, 10.8], "RPBE": [10.5, 10.9, 11.2], "range": [1.1, 0.8, 0.7], "range_without_RPBE": [0.4, 0.3, 0.3]}}}, "in_rev-vdW-DF2": {"apart": {"AlF2*": "Al to 7 Mo; F to 1 Mo (×2)", "AlF*": "Al to 7 Mo; F to 1 Mo", "F*": "F to 1 Mo"}, "along_the_path": {"before": {"eV_against_the_top_on_the_structures_mesh": -0.69, "parting_Al1–F2_Å": 1.79, "bonded": "Al to 7 Mo; F to 1 Mo (×2)"}, "top": {"eV_against_the_top_on_the_structures_mesh": 0.0, "parting_Al1–F2_Å": 2.55, "bonded": "Al to 7 Mo; F to 1 Mo"}, "after": {"eV_against_the_top_on_the_structures_mesh": -0.03, "parting_Al1–F2_Å": 3.08, "bonded": "Al to 7 Mo; F to 1 Mo"}}, "at_the_top": {"bonds_to_the_slab_Å": {"Al1–Mo(s)": [2.68, 2.84, 2.85, 2.87, 3.12, 3.13, 3.14], "F2–Mo(s)": [1.93]}, "own_bonds_Å": {"Al1–F3": 1.68}, "bader_charge_e": -0.35, "bader_charges_e": {"Al1": 1.21, "F2": -0.68, "F3": -0.88}, "work_function_eV": {"clean": 4.27, "with_it": 5.09}, "d_band_centre_of_the_bonded_atoms_when_clean_eV": -0.17, "largest_move_of_a_slab_atom_Å": 0.2, "wavenumbers_cm-1": "102i 25 94 122 137 140 198 525 775", "structure_Å": "Al1 0.00 0.00 1.15; F2 -1.55 -1.80 2.08; F3 0.19 0.34 2.78; Mo(s) -0.04 -0.03 -1.53; Mo(s) 1.65 1.91 -0.69; Mo(s) -2.50 0.46 -0.68; Mo(s) 0.79 -2.40 -0.68; Mo(s) -1.76 -2.01 0.18; Mo(s) -0.90 2.47 0.01; Mo(s) 2.56 -0.51 0.00"}}, "run_times": ["a search for a fragment's poses with the learned potential PET-MAD (87 atoms): 529 s on 16 vCPUs (AMD EPYC).", "a search for a step's saddles with the learned potential PET-MAD (87 atoms): 685 s on 16 vCPUs (AMD EPYC).", "rev-vdW-DF2 search for a saddle and its ends in our DFT code, with the learned potential PET-MAD choosing the steps, 2 runs (87 atoms): 423 to 1,062 s each on 16 vCPUs (AMD EPYC).", "rev-vdW-DF2 relaxation of a slab in our DFT code (84 atoms): 71 s on 16 vCPUs (Intel Xeon).", "rev-vdW-DF2 single point on a slab in our DFT code, with a search for lower electronic states, 3 runs (84 to 87 atoms): 55 to 929 s each on 16 vCPUs (AMD EPYC, Intel Xeon).", "r²SCAN+rVV10 single point on a slab in our DFT code, with a search for lower electronic states, 2 runs (84 to 87 atoms): 183 to 431 s each on 16 vCPUs (AMD EPYC, Intel Xeon).", "optB88-vdW single point on a slab in our DFT code, with a search for lower electronic states, 2 runs (84 to 87 atoms): 81 to 107 s each on 16 vCPUs (Intel Xeon).", "RPBE single point on a slab in our DFT code, with a search for lower electronic states, 2 runs (84 to 87 atoms): 149 to 168 s each on 16 vCPUs (Intel Xeon).", "searches for saddles and their ends with a learned potential, and not DFT (87 atoms): 17 s on one shared H100.", "rev-vdW-DF2 force constants of an adsorbate by finite differences in our DFT code (87 atoms): 524 s on 16 vCPUs (Intel Xeon)."]}